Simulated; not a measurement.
{"formula": "NiAl", "space_group": "Pm-3m", "property": "Bader charges", "method": {"name": "r²SCAN, with Bader's analysis of the density", "program": "our DFT code", "known_error": "In our tests on over 100 crystals, our DFT code's and VASP's mean charges of an element differed by 0.01 e in the median, and by about 0.3 e at most, in perchlorates, where our DFT code's match a calculation with all the electrons."}, "notes": ["A Bader charge is not an oxidation state: in a salt it's usually smaller, and in an alloy it also counts how the atoms share the space.", "Our own script averages the atoms' charges, and gives any maximum of the density on a bond between two like atoms of a non-metal or metalloid to those atoms.", "Electrons between the atoms, as in an electride, count as an atom's unless the density has a maximum there."], "caution": "The crystal's structure or ground state is in some doubt; see the notes after the results.", "structure": {"cell": {"a": 2.863}, "sites": [["Ni", "1a", 0, 0, 0], ["Al", "1b", 0.5, 0.5, 0.5]], "relaxed_in": "r²SCAN", "starting_structure": "a calculated one from the Materials Project"}, "values": {"mean_charges_e": {"Ni": -1.88, "Al": 1.88}, "mean_basin_volumes_Å3": {"Ni": 17.7, "Al": 5.8}}, "ground_state": {"method": "r²SCAN", "program": "our DFT code", "energy_above_hull_meV_per_atom": 0, "magnetic_order": "none"}, "notes_on_the_results": {"notes": ["The remaining notes are on the crystal's structure and ground state.", "The crystal's relaxation began in space group P4/mmm with 2 atoms in the primitive cell, and ended within 0.03 Å of the higher symmetry of space group Pm-3m.", "Learned potentials relaxed some other structures of this formula and put them higher, and DFT didn't calculate them, so one may still be lower."]}, "run_times": {"this_property": ["Our DFT code, r²SCAN single point with Bader charges (2 atoms, 8,670 k-points): 9 s on 4 vCPUs (AMD EPYC)."]}}